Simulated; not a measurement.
{"material": "amorphous SiO₂/largely crystalline HfO₂ with an oxide layer of 50% Al and 50% B", "family": "dipole layers between amorphous silica and largely crystalline hafnia", "design": {"dopant": "Al", "codopant": "B", "share": 50}, "added_cations_1e14_per_cm2": {"Al": 3.63, "B": 3.63}, "method": "Learned potentials made this structure. NEP89 quenched the two films, and PET-MAD relaxed them, and then, with every mass set to 25 u, melted the middle of the stack at 5000 K, held it at 3200 K for 4.5 ps, cooled it to 1400 K in 9 ps and then to 100 K, and relaxed it. r²SCAN at 500 eV (PAW, Γ point, dipole correction) then relaxed it for up to 12 steps, towards 0.12 eV/Å. Atoms tagged 0 stayed where the potentials put them, and those tagged 2 moved as one body. The undoped stacks' and crystalline oxides' values were calculated beforehand in the DFT code, with the same PAW files. A threshold shift is the vacuum step of a blank, which is the same stack with a layer of HfO₂, less this stack's.", "check_against_measurements": "This method missed its check: for six elements, differences between mean shifts were 0.32 V off, where 0.25 was allowed and predicting no change gives 0.44. That supports a large change's direction, and not its size. The other quantities are unchecked. Measured with Al alone, in other stacks: +40 mV for each 10¹⁴/cm² (Suarez-Segovia et al., IEEE Electron Device Letters), and +0.12 V for 0.56 nm of its oxide (Zheng et al., IEEE Transactions on Electron Devices, 2022). No measured shift was compared for B.", "limits": "There is no silicon channel, gate metal or fixed charge, and the layer was put at the interface by hand. The potentials have no explicit long-range electrostatics. PET-MAD's energies favour large dipoles more than r²SCAN's do, so it probably exaggerates differences between layers. The slab's free faces can set its gap. The melt's height is fixed by an assumed volume for each oxide, which the added thickness mostly repeats.", "note": "This is one small glass. Its step scatters from glass to glass by 0.6 to 1.2 V, depending on the layer, so only the mean of many is a prediction. A state's shares are as the DFT code divides it among the atoms, and another division would give other shares.", "zero_of_the_shifts": "The blank only adds HfO₂ to HfO₂, which should shift nothing, yet its vacuum step lies 0.26 ± 0.05 V from that of the stack with no layer, for an unknown cause. So the zero of these shifts is unsure by about that much, and those from the blank were mostly more negative than the measured ones.", "threshold_shift_of_all_cells_V": {"mean": 0.003, "standard_error": 0.094, "cells": 128, "mean_from_the_stack_with_no_layer": 0.268}, "r2SCAN": {"vacuum_step_hafnia_less_silica_eV": -0.763, "slab_gap_eV": 4.004, "highest_filled_state_shares": {"O": 0.95, "Si": 0.0, "Hf": 0.05, "Al": 0.0, "B": 0.0}, "lowest_empty_state_shares": {"O": 0.4, "Si": 0.01, "Hf": 0.57, "Al": 0.0, "B": 0.01}, "threshold_shift_V": -0.153, "largest_force_left_eV_per_angstrom": 0.11, "dopants": {"Al": {"effective_coordination_number": 4.05, "oxygen_bond_angstrom": 1.792, "share_of_its_oxygens_on_Si": 0.43, "share_of_its_oxygens_on_Hf": 0.43}, "B": {"effective_coordination_number": 3.12, "oxygen_bond_angstrom": 1.393, "share_of_its_oxygens_on_Si": 0.38, "share_of_its_oxygens_on_Hf": 0.46}}, "Si_O_Si_bridges": 41, "oxygens_on_one_Si": 14, "O_O_bonds": 0}, "structure_from_the_learned_potentials": {"cell_angstrom": [10.5, 10.5, 29.0], "elements": "O O O O O O O O O O Si O O Si O Si O Si Si Si O O Si O Si Si O O O O O O O O O Si Si Si Si O O O O Si Si Si Si O O O O O O Si O Si Si Si O Si Si O O O Si O O O O O O O O O Hf O O Hf O O O O Hf Hf O Hf Hf O O O O O O O Hf Hf Hf O O O Hf O O O O Hf O O O O O Hf Hf O O O O Hf O O O Hf Hf O O Hf Hf O O O Hf O Hf O O Hf Hf O Hf O Hf O O O O Al B O B O Al O O O Al O O O Al B O O O B", "tags": "11111101011001100110110011000111111010000000110010101101010001010100000021221212222211112112111112211221111222121222221121212211222221111121221111111111111111111111", "positions_angstrom": [[1.686, 6.002, 11.61], [3.046, 7.536, 13.086], [9.757, 10.372, 11.144], [1.499, 0.366, 9.74], [9.848, 4.95, 11.234], [0.876, 4.065, 13.137], [4.453, 9.65, 6.961], [0.466, 8.465, 12.177], [8.537, 1.467, 6.513], [8.338, 6.978, 10.749], [3.197, 6.067, 12.2], [7.376, 3.233, 5.2], [0.946, 4.693, 7.202], [0.716, 2.439, 12.986], [5.517, 0.366, 10.877], [6.876, 3.673, 9.123], [5.668, 2.308, 6.725], [4.068, 0.536, 11.654], [1.822, 1.852, 10.276], [7.638, 4.477, 6.241], [7.516, 4.635, 10.209], [6.995, 2.104, 9.561], [7.037, 1.801, 5.985], [3.736, 7.984, 9.02], [8.709, 2.243, 14.831], [10.469, 10.312, 9.697], [4.227, 7.091, 6.614], [0.634, 2.072, 6.793], [2.06, 8.692, 7.095], [8.022, 8.977, 12.2], [2.146, 2.245, 13.788], [4.174, 6.167, 10.918], [9.587, 9.557, 14.039], [0.712, 2.137, 11.438], [6.917, 6.854, 13.094], [10.15, 5.696, 7.225], [7.247, 7.681, 11.706], [1.544, 3.213, 7.531], [5.978, 0.838, 9.372], [6.539, 0.26, 5.608], [0.088, 8.867, 8.927], [5.784, 6.479, 8.59], [7.687, 3.846, 7.739], [4.573, 2.698, 7.851], [6.386, 7.055, 14.604], [4.899, 7.149, 9.823], [0.469, 8.68, 7.345], [9.09, 5.178, 6.1], [5.933, 7.957, 10.794], [5.279, 3.87, 8.765], [6.897, 8.354, 15.482], [10.352, 9.984, 6.569], [3.254, 1.834, 11.01], [9.608, 9.332, 12.429], [9.738, 0.863, 8.7], [0.384, 5.421, 12.339], [5.798, 6.813, 6.983], [8.827, 5.582, 10.158], [4.536, 1.378, 8.806], [9.944, 0.983, 7.099], [3.575, 8.362, 7.431], [3.467, 4.901, 13.254], [6.461, 5.6, 6.154], [7.84, 3.581, 14.526], [6.073, 9.755, 6.824], [3.242, 9.672, 11.452], [9.519, 5.755, 8.718], [6.605, 8.215, 6.672], [3.15, 3.108, 7.19], [6.627, 10.364, 8.24], [1.504, 2.949, 9.118], [10.481, 7.232, 6.828], [4.699, 1.4, 21.983], [1.893, 10.33, 13.771], [1.197, 8.121, 23.373], [1.194, 9.375, 21.79], [9.615, 5.743, 15.848], [6.445, 5.536, 22.272], [6.141, 8.734, 18.544], [1.199, 6.649, 21.985], [6.445, 4.162, 23.743], [8.193, 9.377, 21.79], [9.946, 5.538, 22.272], [4.698, 2.869, 23.374], [6.496, 5.055, 20.18], [10.021, 1.361, 18.042], [6.725, 1.532, 18.433], [9.957, 5.311, 20.183], [8.196, 6.652, 21.982], [6.934, 3.522, 17.816], [1.287, 2.247, 17.985], [1.199, 4.124, 21.793], [3.512, 8.17, 18.995], [6.354, 0.533, 20.129], [4.593, 4.69, 19.614], [1.512, 9.405, 19.493], [1.599, 9.696, 15.834], [2.948, 1.722, 23.8], [2.946, 4.163, 23.751], [2.902, 3.646, 16.091], [8.282, 4.339, 19.649], [9.942, 1.723, 23.8], [2.948, 6.973, 23.8], [5.041, 6.355, 18.407], [4.855, 0.732, 18.002], [6.873, 7.348, 17.486], [8.252, 5.81, 18.065], [6.446, 9.413, 23.748], [8.197, 1.405, 21.974], [4.696, 6.652, 21.981], [2.996, 0.071, 20.177], [9.944, 0.287, 22.273], [3.091, 1.824, 17.357], [6.445, 6.971, 23.799], [9.946, 6.973, 23.798], [4.702, 9.376, 21.788], [4.693, 4.124, 21.791], [2.946, 0.287, 22.272], [2.138, 10.209, 17.698], [8.692, 2.437, 19.252], [1.195, 1.4, 21.99], [4.804, 9.797, 19.539], [4.698, 8.121, 23.372], [10.422, 0.059, 19.542], [2.947, 9.414, 23.741], [8.196, 2.871, 23.369], [8.549, 9.806, 15.742], [7.792, 0.94, 14.926], [8.196, 4.129, 21.787], [6.451, 1.72, 23.797], [8.195, 8.121, 23.374], [9.945, 4.165, 23.744], [6.449, 0.284, 22.272], [2.817, 5.487, 20.118], [0.709, 7.509, 19.231], [7.996, 4.414, 16.328], [10.142, 6.974, 17.546], [0.619, 7.999, 16.256], [1.196, 2.873, 23.377], [3.132, 8.502, 15.27], [2.947, 5.535, 22.277], [9.941, 9.414, 23.745], [8.639, 8.304, 17.361], [8.025, 0.475, 17.517], [0.801, 5.197, 18.005], [2.06, 9.046, 12.521], [0.09, 5.811, 14.888], [6.729, 5.93, 15.755], [3.801, 7.045, 18.245], [4.108, 3.195, 18.551], [1.111, 5.773, 19.695], [4.791, 6.996, 14.55], [1.374, 5.371, 15.207], [4.091, 0.841, 13.271], [2.106, 5.062, 16.844], [3.021, 0.885, 15.527], [10.31, 0.152, 16.369], [2.969, 6.461, 17.37], [2.456, 4.005, 14.363], [2.911, 0.9, 14.076], [10.272, 6.213, 13.62], [9.911, 1.973, 13.758], [9.296, 2.739, 16.328], [3.666, 7.714, 14.383]]}, "structure_after_r2SCAN": {"cell_angstrom": [10.5, 10.5, 29.0], "elements": "O O O O O O O O O O Si O O Si O Si O Si Si Si O O Si O Si Si O O O O O O O O O Si Si Si Si O O O O Si Si Si Si O O O O O O Si O Si Si Si O Si Si O O O Si O O O O O O O O O Hf O O Hf O O O O Hf Hf O Hf Hf O O O O O O O Hf Hf Hf O O O Hf O O O O Hf O O O O O Hf Hf O O O O Hf O O O Hf Hf O O Hf Hf O O O Hf O Hf O O Hf Hf O Hf O Hf O O O O Al B O B O Al O O O Al O O O Al B O O O B", "tags": "11111101011001100110110011000111111010000000110010101101010001010100000021221212222211112112111112211221111222121222221121212211222221111121221111111111111111111111", "positions_angstrom": [[1.773, 5.945, 11.49], [3.107, 7.493, 13.008], [9.839, 10.439, 11.118], [1.549, 0.362, 9.668], [9.854, 4.995, 11.236], [0.936, 4.079, 13.09], [4.453, 9.65, 6.961], [0.537, 8.491, 12.079], [8.537, 1.467, 6.513], [8.357, 7.029, 10.638], [3.272, 6.036, 12.11], [7.376, 3.233, 5.2], [0.946, 4.693, 7.202], [0.799, 2.454, 12.935], [5.572, 0.35, 10.866], [6.876, 3.673, 9.123], [5.668, 2.308, 6.725], [4.121, 0.533, 11.61], [1.869, 1.836, 10.237], [7.638, 4.477, 6.241], [7.525, 4.636, 10.207], [6.992, 2.106, 9.554], [7.037, 1.801, 5.985], [3.736, 7.984, 9.02], [8.798, 2.286, 14.719], [10.513, 10.323, 9.666], [4.227, 7.091, 6.614], [0.634, 2.072, 6.793], [2.06, 8.692, 7.095], [8.098, 9.041, 12.094], [2.238, 2.275, 13.72], [4.268, 6.155, 10.861], [9.68, 9.59, 13.951], [0.777, 2.132, 11.397], [7.07, 6.898, 12.999], [10.15, 5.696, 7.225], [7.31, 7.75, 11.618], [1.544, 3.213, 7.531], [5.978, 0.838, 9.372], [6.539, 0.26, 5.608], [0.088, 8.867, 8.927], [5.784, 6.479, 8.59], [7.687, 3.846, 7.739], [4.573, 2.698, 7.851], [6.537, 7.108, 14.504], [4.933, 7.186, 9.802], [0.469, 8.68, 7.345], [9.09, 5.178, 6.1], [5.962, 8.022, 10.754], [5.279, 3.87, 8.765], [7.044, 8.415, 15.376], [10.352, 9.984, 6.569], [3.3, 1.826, 10.969], [9.686, 9.368, 12.355], [9.738, 0.863, 8.7], [0.469, 5.431, 12.269], [5.798, 6.813, 6.983], [8.827, 5.593, 10.149], [4.536, 1.378, 8.806], [9.944, 0.983, 7.099], [3.575, 8.362, 7.431], [3.598, 4.849, 13.108], [6.461, 5.6, 6.154], [7.976, 3.648, 14.404], [6.073, 9.755, 6.824], [3.306, 9.665, 11.416], [9.519, 5.755, 8.718], [6.605, 8.215, 6.672], [3.15, 3.108, 7.19], [6.627, 10.364, 8.24], [1.504, 2.949, 9.118], [10.481, 7.232, 6.828], [5.069, 1.606, 21.778], [1.978, 10.378, 13.694], [1.567, 8.327, 23.168], [1.564, 9.581, 21.585], [9.892, 5.762, 15.762], [6.816, 5.743, 22.068], [6.446, 8.86, 18.375], [1.569, 6.856, 21.78], [6.815, 4.368, 23.538], [8.563, 9.583, 21.585], [10.316, 5.744, 22.068], [5.069, 3.076, 23.17], [6.847, 5.259, 19.984], [10.268, 1.434, 17.899], [6.979, 1.676, 18.245], [10.293, 5.5, 19.978], [8.566, 6.859, 21.778], [7.133, 3.677, 17.687], [1.514, 2.339, 17.821], [1.57, 4.33, 21.588], [3.826, 8.307, 18.817], [6.666, 0.701, 19.939], [4.949, 4.806, 19.422], [1.802, 9.541, 19.388], [1.806, 9.744, 15.755], [3.318, 1.928, 23.596], [3.316, 4.369, 23.546], [3.156, 3.72, 15.952], [8.619, 4.487, 19.492], [10.312, 1.929, 23.595], [3.319, 7.18, 23.596], [5.337, 6.484, 18.221], [5.137, 0.846, 17.821], [7.134, 7.428, 17.36], [8.552, 5.904, 17.904], [6.816, 9.62, 23.543], [8.567, 1.611, 21.769], [5.067, 6.858, 21.776], [3.325, 0.242, 19.976], [10.314, 0.493, 22.069], [3.326, 1.924, 17.24], [6.815, 7.177, 23.595], [10.317, 7.179, 23.594], [5.073, 9.582, 21.583], [5.064, 4.331, 21.587], [3.316, 0.494, 22.068], [2.36, 10.306, 17.584], [8.985, 2.592, 19.043], [1.566, 1.606, 21.785], [5.12, 9.93, 19.363], [5.068, 8.327, 23.168], [10.709, 0.205, 19.452], [3.317, 9.62, 23.537], [8.567, 3.077, 23.164], [8.713, 9.879, 15.668], [7.878, 0.993, 14.861], [8.567, 4.335, 21.582], [6.821, 1.926, 23.592], [8.566, 8.328, 23.169], [10.315, 4.371, 23.539], [6.819, 0.491, 22.067], [3.194, 5.659, 19.915], [1.054, 7.641, 19.057], [8.228, 4.502, 16.185], [10.412, 7.049, 17.44], [0.848, 8.014, 16.067], [1.567, 3.079, 23.172], [3.36, 8.603, 15.098], [3.318, 5.741, 22.072], [10.312, 9.62, 23.54], [8.904, 8.373, 17.208], [8.272, 0.552, 17.412], [1.162, 5.311, 17.852], [2.126, 9.044, 12.486], [0.349, 5.896, 14.796], [6.935, 5.991, 15.63], [4.098, 7.185, 18.065], [4.343, 3.312, 18.415], [1.476, 5.896, 19.519], [4.944, 7.005, 14.394], [1.648, 5.468, 15.064], [4.187, 0.874, 13.203], [2.442, 5.196, 16.677], [3.184, 0.95, 15.428], [10.513, 0.19, 16.242], [3.293, 6.619, 17.153], [2.606, 4.014, 14.26], [3.018, 0.946, 14.002], [10.472, 6.298, 13.544], [9.992, 1.959, 13.666], [9.455, 2.782, 16.183], [3.821, 7.732, 14.25]]}, "run_times": ["melt and quench of 2 cells with the learned potential PET-MAD, 64 runs (164 atoms): 2,103 to 6,297 s each on 4 vCPUs (AMD EPYC, Intel Xeon).", "r²SCAN relaxation, 128 runs (164 atoms): 118 to 925 s each on 16 vCPUs (AMD EPYC, Intel Xeon).", "HSE06 single point, 4 runs (164 atoms): 369 to 558 s each on 16 vCPUs (AMD EPYC)."]}